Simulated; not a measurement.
{"formula": "NiTi3S6", "space_group": "P-31c", "property": "Bader charges", "method": {"name": "r²SCAN, with Bader's analysis of the density", "program": "our DFT code", "known_error": "In our tests on over 100 crystals, our DFT code's and VASP's mean charges of an element differed by 0.01 e in the median, and by about 0.3 e at most, in perchlorates, where our DFT code's match a calculation with all the electrons."}, "notes": ["A Bader charge is not an oxidation state: in a salt it's usually smaller, and in an alloy it also counts how the atoms share the space.", "Our own script averages the atoms' charges, and gives any maximum of the density on a bond between two like atoms of a non-metal or metalloid to those atoms.", "Electrons between the atoms, as in an electride, count as an atom's unless the density has a maximum there.", "The remaining notes are on the crystal's structure and ground state.", "Without a U, r²SCAN can turn an insulating sulfide or selenide with moments into a metal, as r²SCAN did GaV₄S₈ in our tests, though most such metals had no gap in HSE06 either.", "r²SCAN can give a metal moments that are too large, or that the real one lacks, and can choose the wrong order."], "values": {"mean_charges_e": {"Ni": 0.72, "Ti": 1.77, "S": -1.01}, "mean_basin_volumes_Å3": {"Ni": 10.3, "Ti": 8.9, "S": 22.4}}, "structure": {"cell": {"a": 5.899, "c": 11.382}, "sites": [["Ni", "2c", "1/3", "2/3", 0.25], ["Ti", "2b", 0, 0, 0], ["Ti", "4f", "1/3", "2/3", 0.5069], ["S", "12i", 0.0063, 0.337, 0.1262]], "relaxed_in": "r²SCAN", "starting_structure": "a calculated one from the Materials Project"}, "ground_state": {"method": "r²SCAN", "program": "our DFT code", "energy_above_hull_meV_per_atom": 0, "magnetic_order": "ferrimagnetic"}, "run_times": {"this_property": ["Our DFT code, r²SCAN single point with Bader charges (20 atoms, 324 k-points, spin-polarised): 35 s on 16 vCPUs (AMD EPYC)."]}}